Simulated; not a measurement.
{"material": "amorphous Al₆₉Si₃₁ oxynitride with 32% N", "nominal_atomic_percent": {"Al": 28.43, "N": 18.81, "O": 39.98, "Si": 12.77}, "how_its_cells_were_made": "The learned potential PET-MAD-S 1.6 cooled 6 melts of about 102 atoms (starting temperature 3900 to 4200 K) at 85 to 93 K/ps, with its pressure corrected to DFT's, to 45% of their starting temperature, and then to 300 K in a few ps. VASP, in r²SCAN+rVV10 without spin, then relaxed each glass's atoms and volume at 0 K. Springs kept the hot anions from pairing. So fast a quench leaves more disorder than a real glass has, and the composition may really crystallise or unmix.", "cell": "Number 6 of 6. One cell's values scatter about the glass's.", "atoms_in_the_cell": {"Al": 29, "N": 19, "O": 41, "Si": 13}, "structure": {"method": "A learned potential's quench, last relaxed in r²SCAN+rVV10 by our DFT code.", "cubic_cell_side_angstrom": 10.387, "positions_angstrom": {"Al": [[5.13, 2.99, 8.72], [8.36, 2.42, 9.28], [4.79, 5.55, 10.36], [0.33, 1.27, 3.74], [1.12, 10.0, 8.29], [2.12, 1.65, 6.14], [9.63, 9.11, 2.44], [7.45, 7.99, 6.25], [1.8, 4.12, 10.01], [7.55, 3.3, 6.21], [4.73, 7.03, 6.76], [6.61, 1.08, 7.3], [2.24, 2.79, 1.79], [4.67, 0.77, 2.27], [1.36, 5.65, 3.12], [6.25, 7.97, 9.06], [1.96, 10.1, 1.27], [9.79, 4.75, 7.79], [10.23, 3.71, 4.84], [7.81, 5.48, 10.1], [5.43, 9.17, 4.39], [10.14, 8.91, 5.49], [2.98, 1.29, 9.25], [4.14, 6.92, 3.64], [3.08, 7.72, 8.74], [2.11, 6.92, 0.91], [9.52, 3.46, 1.63], [8.82, 5.94, 4.87], [8.71, 9.73, 8.44]], "N": [[8.6, 2.24, 0.71], [4.07, 8.01, 5.28], [3.47, 2.53, 5.2], [7.46, 0.63, 8.96], [8.06, 1.42, 5.98], [5.54, 3.87, 10.29], [5.1, 0.47, 3.91], [8.97, 6.94, 10.35], [9.66, 10.12, 4.09], [2.76, 0.12, 5.41], [4.54, 5.18, 4.15], [5.91, 9.1, 0.1], [9.03, 4.41, 6.1], [4.79, 1.21, 9.16], [3.48, 6.15, 7.83], [0.44, 2.07, 5.51], [6.15, 1.26, 1.15], [9.99, 10.13, 7.01], [7.1, 9.34, 5.09]], "O": [[9.05, 7.46, 2.74], [6.32, 6.24, 9.46], [0.01, 5.37, 4.16], [3.4, 7.97, 0.17], [8.52, 10.0, 1.43], [1.91, 1.23, 7.83], [7.6, 8.46, 7.98], [9.93, 6.49, 7.92], [3.71, 9.91, 1.54], [2.95, 5.31, 0.27], [8.65, 4.27, 9.12], [9.61, 2.25, 8.01], [1.37, 7.15, 9.64], [7.37, 5.62, 3.98], [4.06, 2.46, 1.98], [1.54, 1.2, 2.36], [9.03, 7.52, 5.61], [3.64, 3.51, 7.93], [4.79, 8.22, 8.13], [8.59, 5.01, 1.46], [1.3, 8.2, 5.21], [1.24, 4.42, 8.3], [9.92, 2.86, 3.28], [10.14, 9.0, 9.17], [6.26, 3.77, 2.49], [5.17, 0.77, 6.5], [0.78, 3.71, 1.04], [2.56, 2.58, 10.35], [2.27, 8.82, 7.53], [2.63, 6.8, 2.73], [1.94, 10.36, 9.91], [5.09, 6.66, 1.27], [6.69, 2.89, 7.77], [2.21, 4.04, 3.29], [6.31, 3.46, 5.08], [2.3, 4.71, 5.82], [7.71, 1.27, 3.27], [0.59, 6.14, 1.61], [5.08, 8.28, 2.88], [0.85, 8.88, 1.74], [6.37, 6.66, 6.39]], "Si": [[5.99, 0.35, 9.99], [9.37, 6.48, 1.52], [10.18, 7.35, 9.25], [2.64, 8.88, 5.8], [6.15, 4.56, 3.93], [4.78, 8.32, 1.16], [7.85, 1.06, 1.65], [3.32, 4.07, 4.62], [4.25, 1.03, 5.19], [9.68, 1.38, 6.63], [7.98, 0.3, 4.57], [5.54, 2.97, 1.3], [2.71, 4.75, 7.43]]}}, "density": {"method": "The volume that VASP's r²SCAN+rVV10 gave after the learned potential's quench.", "known_error": "It was 4% from the measured density (root mean square) in 45 oxide glasses and dense films.", "g_per_cm3": 3.07}, "thermal_conductivity": {"method": "Calculated by the harmonic theory of Allen and Feldman, in r²SCAN+rVV10 without spin, by our plane-wave PAW DFT code. That relaxed the cell's atoms again at its volume, to 0.003 eV/Å, and found its force constants by perturbation theory, at 500 eV and Γ. They were interpolated to 4×4×4 wavevectors, with the long-ranged forces of the Born charges. A mode's diffusivity sums its couplings to the others by the heat flux, and we gave that sum's delta function a Gaussian's standard deviation of 1.6 meV, which is four spacings of the lower half of the modes. The modes have Bose–Einstein statistics, and the structure is frozen at every temperature. Anharmonicity, the long free paths of sound waves, any electrons' heat and a film's interfaces are left out.", "known_error": "It usually reads low, and it failed its check on films. For about 55 bulk oxide glasses at room temperature, it gave a median 0.8 of the measured value, and 0.65 to 1.1 for eight in ten. About a quarter of those were measured as diffusivities, which we multiplied by our own heat capacities. For 19 oxide and nitride films the median was 0.8 too, but that range was 0.5 to 1.6, and it predicted the changes between one laboratory's films no better than assuming none. In–Zn and In–Ga–Zn oxides read 0.45 to 0.75, and no oxide of Hf or Zr could be checked. Other temperatures are nearly unchecked, and the cold values can be much lower still, as Si₃N₄'s was at 100 K.", "at_300_k_w_per_m_k": 1.38, "along_x_y_and_z_at_300_k_w_per_m_k": [1.32, 1.38, 1.45], "by_temperature_w_per_m_k": {"100 K": 0.528, "150 K": 0.835, "200 K": 1.07, "250 K": 1.25, "300 K": 1.38, "400 K": 1.55, "500 K": 1.66, "600 K": 1.72}}, "dielectric_response": {"method": "Perturbation theory in r²SCAN+rVV10 by our DFT code, on a shifted 2×2×2 mesh, with the ions' part from the harmonic modes at Γ. One soft mode can dominate that part in a cell.", "known_error": "These weren't themselves checked against measurements. In 356 oxide cells both constants were a median 2% above those of a method in VASP, whose static constant erred by about 25% against measured oxides. That one was 1.6 to 1.8 times too high for five of nine films with much La or Zr, and only 0.4 to 0.6 of the four highest measured constants, those of Nb₂O₅, SrTa₂O₆, LaLuO₃ and a bismuth borate.", "electronic_dielectric_constant": 3.19, "static_dielectric_constant": 8.88, "mean_born_charges_e": {"Al": 2.76, "N": -2.23, "O": -1.92, "Si": 3.16}}, "run_times": ["r²SCAN+rVV10 relaxation, perturbation theory with a field and Allen–Feldman sums in our DFT code (102 atoms): 342 s on 16 vCPUs (AMD EPYC)."]}